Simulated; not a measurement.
{"formula": "ZnGa3Sb4", "space_group": "I-42m", "property": "plasma frequency and Fermi velocity", "method": {"name": "r²SCAN+rVV10", "program": "The DFT code and BoltzTraP2 26.3.1", "known_error": "In our tests on 28 metals, its plasma frequencies missed the measured ones by 13% in the median and were mostly too high, most of all in the magnets Fe and FeSn, at 1.7 and 2.6 times the measured."}, "notes": ["BoltzTraP2 interpolated the bands from 100 irreducible k-points. The sums over the Fermi surface are at 300 K, without spin–orbit coupling. The plasma frequency is Drude's, unscreened. All electrons are taken to have one mean free path λ, which isn't calculated. Correlations that make electrons heavier are left out."], "structure": {"cell": {"a": 6.078, "c": 12.158}, "sites": [["Zn", "2a", 0, 0, 0], ["Ga", "2b", 0, 0, 0.5], ["Ga", "4d", 0, 0.5, 0.25], ["Sb", "8i", 0.2477, 0.2477, 0.1236]], "relaxed_in": "r²SCAN+rVV10", "starting_structure": "a calculated one from the Alexandria database"}, "values": {"plasma_frequency_eV": 3.7, "rms_fermi_velocity_1e5_m_per_s": 7.15, "resistivity_times_mean_free_path_1e-16_ohm_m2": 26.7, "lowest_plasma_frequency_eV": 3.67, "highest_plasma_frequency_eV": 3.72, "resistivity_times_mean_free_path_along_best_axis_1e-16_ohm_m2": 26.3, "resistivity_times_mean_free_path_along_worst_axis_1e-16_ohm_m2": 27.5}, "ground_state": {"method": "r²SCAN+rVV10", "program": "dft", "energy_above_hull_meV_per_atom": 32, "magnetic_order": "none"}, "notes_on_the_results": {"notes": ["The plasma frequency is 3.72 eV in the ab plane and 3.67 along c, with a root mean square of 3.70. On their own k-mesh, these sums have 0.29 states per eV and atom at the Fermi level.", "The resistivity times λ is 26.3 × 10⁻¹⁶ Ω m² in the ab plane and 27.5 along c, with a harmonic mean of 26.7."]}, "run_times": {"this_property": ["r²SCAN+rVV10 single point with band energies (8 atoms, 200 k-points, bands at 46 k-points): 19 s on 4 vCPUs (AMD EPYC).", "r²SCAN+rVV10 single point with band energies, 2 runs (8 atoms, 200 k-points): 11 s (bands at 100 k-points) and 24 s (bands at 320 k-points) on 16 vCPUs (AMD EPYC).", "BoltzTraP2, band interpolation and Boltzmann transport, 2 runs (8 atoms, 3 bands): 5 s (46 irreducible k-points) and 5 s (100 irreducible k-points) on 4 vCPUs (AMD EPYC).", "Together these used 11 vCPU-minutes."]}}